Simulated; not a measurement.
{"formula": "La2Ni3Zn5", "space_group": "P-4m2", "property": "optical response and colour of a metal", "method": {"name": "r²SCAN", "program": "dft", "known_error": "In our tests on 21 metals, its reflectance near 633 nm missed the measured one by 4 percentage points in the median, but by 19 to 28 in copper, TiN and AuAl₂, and in an earlier test by 38 in VN."}, "notes": ["The spectrum is that of independent particles, without local fields or spin–orbit coupling. The free electrons' damping isn't calculated, but taken as 0.1 eV. The transitions between bands are smeared by 0.1 eV, and their lifetimes, which would smooth peaks and dips, are left out.", "A reflectance is a flat surface's at normal incidence, and the colour is that of its mirror reflection in daylight. They and ε are means over polarisations. The film is free-standing and has that mean ε, and the sunlight is AM1.5G. The sphere is far smaller than the wavelength, and a value for a range is a mean over photon energy.", "r²SCAN misplaces the f levels of La, so the transitions from or to them are unreliable.", "The lowest plasmon is taken as the first energy at which ε₁ rises through zero with an ε₂ under 2, or under 5 if that zero is sharp. The strongest peak of energy loss can lie far higher. Over 8 eV ε₁ often grazes zero, so the plasmon can be many eV wide, and another zero could have counted. Its energy hasn't been tested against measurement."], "values": {"unscreened_plasma_energy_of_free_electrons_eV": 4.43, "least_unscreened_plasma_energy_over_polarisations_eV": 2.0, "polarisation_of_plasmon_and_onset": "across c", "lowest_plasmon_eV": 12.37, "interband_onset_eV": null, "reflectance_percent": {"450 nm": 57, "550 nm": 63, "633 nm": 65, "650 nm": 66}, "permittivity_at_633_nm": {"ε1": -10, "ε2": 19}, "interband_ε2": {"0.5 eV": 106, "0.75 eV": 58, "1 eV": 36, "1.25 eV": 32, "1.5 eV": 26, "2 eV": 18, "3 eV": 10, "5 eV": 6.0}, "plasmonic_quality_−ε1/ε2_at_633_nm": 0.56, "colour_CIELAB": {"L*": 83, "a*": 1, "b*": 6, "C*": 6}, "sunlight_absorbed_by_an_opaque_piece_percent": 33, "daylight_through_a_10_nm_film_percent": 26, "width_of_hyperbolic_range_eV": 0.0, "absorption_of_a_small_sphere_in_water_um2_per_um3": {"400 to 700 nm": 18, "700 to 1350 nm": 4.1}, "mean_interband_ε2_from_800_to_2500_nm": 46}, "structure": {"cell": {"a": 3.993, "c": 11.036}, "sites": [["La", "2g", 0, 0.5, 0.2245], ["Ni", "1a", 0, 0, 0], ["Ni", "2g", 0, 0.5, 0.8713], ["Zn", "1b", 0.5, 0.5, 0], ["Zn", "1c", 0.5, 0.5, 0.5], ["Zn", "1d", 0, 0, 0.5], ["Zn", "2g", 0, 0.5, 0.6467]], "relaxed_in": "r²SCAN", "starting_structure": "a calculated one from the Alexandria database"}, "ground_state": {"method": "r²SCAN", "program": "dft", "energy_above_hull_meV_per_atom": 99, "magnetic_order": "none"}, "notes_on_the_results": {"notes": ["The free electrons' plasma energy is 4.43 eV (5.2 across c and 2.0 along c). The plasmon is given for light polarised across c, where the crystal conducts best. With the transitions between bands, the lowest plasmon lies at 12.37 eV, where that polarisation's ε₁ rises through zero and ε₂, with the free electrons' part, is 0.80.", "For light polarised across c, the ε₂ of the transitions between bands is already over 1 at 0.3 eV, the lowest energy that is looked at, so no onset is given. A clear window, in which it stays under 1 just above the plasmon, is looked for only where the plasmon lies under 5 eV.", "At 633 nm, depending on the polarisation, it reflects 68% across c and 59% along c, a contrast of 10 points by the unrounded values.", "The absorption of a small sphere of it in water has no strong, clear peak between 0.5 and 5 eV, but rises to 88 μm² per μm³ by 5 eV. The sphere's plasmon needs ε₁ near −3.5 and a small ε₂.", "From 0.3 eV, the lowest energy that is looked at, to 0.62 eV, ε₁ is negative for one polarisation and positive for another. But to count as hyperbolic it has to be larger in size than ε₂ in both, and no such range is 0.05 eV wide. Within that stretch it comes nearest at 0.32 eV, where ε is −243 + 266i across c and 56 + 115i along c."]}, "run_times": {"this_property": ["r²SCAN single point with independent-particle optics (10 atoms, 324 k-points, 162-point k-mesh for the optics, 164 bands, k·p interpolation between the k-points): 2.4 min on 4 vCPUs (AMD EPYC)."]}}